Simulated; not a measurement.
{"formula": "MgMnInO4", "space_group": "P4_122", "property": "orbital make-up of the electronic states", "method": {"name": "r²SCAN+U (U = 1.7 eV on Mn), with Löwdin's projections of the states", "program": "our DFT code", "known_error": "In our tests on eleven compounds of Cr to Ni, VASP's U, which acts on other orbitals than our DFT code's, gave the d states 1 to 9 points more of the valence edge, in one made the lowest empty state another band's, and moved the d states' centre up by up to 0.4 eV and the anion's p down by up to 0.6 in the five where those were compared, while another choice of orbitals often changes a share by 10 to 60% of itself."}, "notes": ["Our DFT code projects the states on free atoms' orbitals, made orthogonal by Löwdin's method, and our own script averages over energy, so counts and shares are approximate.", "A shell's centre is the mean energy of the middle 80% of its filled states, over all its element's atoms, and its marks are the means around their 10% and 90% points. Its count includes its share of the bonds, so a formally empty shell has one too.", "What a shell has below the lowest energy that is counted, as in the 2s bands of N, O and F, is left out, so its count can be short.", "Energies are from the valence-band top, and states are counted down to −12 eV, or −17 for In 5s. A shell may have gaps between its marks, so its centre is a mean and needn't be a level. Weight in a distant band can pull a mark far out, and the centre too.", "The U lowers the filled states of the shell that it acts on and raises the empty ones, so these figures depend on its size.", "The shares of the highest filled and the lowest empty state are means over any states that are degenerate with them. Those within 0.3 eV can differ, since a flatter band nearby can outweigh that state.", "The rest of the states lies in shells that aren't named, such as most elements' outer s, or in no orbital, as between the atoms. Most metals' empty p shells aren't projected on, so their neighbours' counts and shares take in part of that weight.", "These states are calculated without spin–orbit coupling, which would split In 5p.", "The remaining notes are on the crystal's structure and ground state.", "In our tests on oxides, the gap in r²SCAN with a U missed measured ones by 0.5 eV on average, and was about as often too wide as too narrow.", "r²SCAN+U can choose the wrong magnetic order, or give one to a crystal that really has none."], "caution": "The crystal's structure or ground state is in some doubt; see the notes after the results.", "structure": {"cell": {"a": 6.05, "c": 9.06}, "sites": [["Mg", "4c", 0.243, 0.243, 0.375], ["Mn", "4a", 0, 0.2422, 0], ["In", "4b", 0.5, 0.2405, 0], ["O", "8d", 0.0185, 0.2301, 0.7551], ["O", "8d", 0.2325, 0.4773, -0.0023]], "relaxed_in": "r²SCAN+U (U = 1.7 eV on Mn)", "starting_structure": "a calculated one from the Open Quantum Materials Database"}, "values": {"filled_shells": {"Mn 3d": {"electrons_per_atom": 4.9, "centre_eV": -3.86, "lower_mark_eV": -5.9, "upper_mark_eV": -1.3}, "In 5s": {"electrons_per_atom": 0.5, "centre_eV": -5.87, "lower_mark_eV": -6.8, "upper_mark_eV": -3.7}, "In 5p": {"electrons_per_atom": 0.7, "centre_eV": -4.47, "lower_mark_eV": -5.8, "upper_mark_eV": -2.6}, "O 2p": {"electrons_per_atom": 5.1, "centre_eV": -3.44, "lower_mark_eV": -5.6, "upper_mark_eV": -1.8}}, "shares_within_0.3_eV_of_the_valence_band_top_percent": {"O 2p": 57, "Mn 3d": 38, "In 5p": 1, "the rest": 4}, "shares_within_0.3_eV_of_the_conduction_band_bottom_percent": {"Mn 3d": 52, "O 2p": 38, "In 5p": 2, "the rest": 7}, "shares_of_the_highest_filled_state_percent": {"O 2p": 60, "Mn 3d": 37, "In 5p": 1, "the rest": 3}, "shares_of_the_lowest_empty_state_percent": {"Mn 3d": 52, "O 2p": 33, "In 5p": 4, "the rest": 11}}, "ground_state": {"method": "r²SCAN+U", "program": "our DFT code", "energy_above_hull_meV_per_atom": 62, "magnetic_order": "antiferromagnetic"}, "notes_on_the_results": {"notes": ["The remaining notes are on the crystal's structure and ground state.", "The electrons with a U may settle in several states, and this is the lowest that a search found in this cell."]}, "run_times": {"this_property": ["Our DFT code, r²SCAN+U single point with density of states (56 atoms, 3×3×3 k-mesh, 294-point k-mesh for the density of states, spin-polarised): 5.0 min on 16 vCPUs (AMD EPYC)."]}}